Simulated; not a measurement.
{"formula": "MnFe", "space_group": "P4/mmm", "property": "optical response and colour of a metal", "method": {"name": "r²SCAN", "program": "dft", "known_error": "In our tests on 21 metals, its reflectance near 633 nm missed the measured one by 4 percentage points in the median, but by 19 to 28 in copper, TiN and AuAl₂, and in an earlier test by 38 in VN."}, "notes": ["The spectrum is that of independent particles, without local fields or spin–orbit coupling. The free electrons' damping isn't calculated, but taken as 0.1 eV. The transitions between bands are smeared by 0.1 eV, and their lifetimes, which would smooth peaks and dips, are left out.", "A reflectance is a flat surface's at normal incidence, and the colour is that of its mirror reflection in daylight. They and ε are means over polarisations. The film is free-standing and has that mean ε, and the sunlight is AM1.5G. The sphere is far smaller than the wavelength, and a value for a range is a mean over photon energy.", "These are the figures of the magnetic order that is given, and can change much with that order. The plasma energy and colour can be far off if the moments are false.", "The lowest plasmon is taken as the first energy at which ε₁ rises through zero with an ε₂ under 2, or under 5 if that zero is sharp. The strongest peak of energy loss can lie far higher. Over 8 eV ε₁ often grazes zero, so the plasmon can be many eV wide, and another zero could have counted. Its energy hasn't been tested against measurement.", "The remaining notes are on the crystal's structure and ground state.", "r²SCAN puts the magnetic metals Cr, Fe and Co too low in energy beside many of their compounds, so one that has been made can seem unstable, most of all where that element is among its competing phases.", "r²SCAN can give a metal moments that are too large, or that the real one lacks, and can choose the wrong order.", "r²SCAN's large moments on Mn made several metals' volumes over 5% too large in our tests."], "structure": {"cell": {"a": 2.505, "c": 4.043}, "sites": [["Mn", "1a", 0, 0, 0], ["Fe", "1d", 0.5, 0.5, 0.5]], "relaxed_in": "r²SCAN", "starting_structure": "a calculated one from the Alexandria database"}, "values": {"unscreened_plasma_energy_of_free_electrons_eV": 3.84, "least_unscreened_plasma_energy_over_polarisations_eV": 3.21, "polarisation_of_plasmon_and_onset": "across c", "lowest_plasmon_eV": 12.32, "interband_onset_eV": null, "reflectance_percent": {"450 nm": 59, "550 nm": 57, "633 nm": 57, "650 nm": 57}, "permittivity_at_633_nm": {"ε1": 7.0, "ε2": 30}, "interband_ε2": {"0.5 eV": 23, "0.75 eV": 30, "1 eV": 30, "1.25 eV": 28, "1.5 eV": 28, "2 eV": 29, "3 eV": 22, "5 eV": 6.6}, "colour_CIELAB": {"L*": 80, "a*": 0, "b*": -1, "C*": 1}, "sunlight_absorbed_by_an_opaque_piece_percent": 43, "daylight_through_a_10_nm_film_percent": 15, "width_of_hyperbolic_range_eV": 0.0, "absorption_of_a_small_sphere_in_water_um2_per_um3": {"400 to 700 nm": 9.8, "700 to 1350 nm": 3.7}, "mean_interband_ε2_from_800_to_2500_nm": 28}, "ground_state": {"method": "r²SCAN", "program": "dft", "energy_above_hull_meV_per_atom": 62, "magnetic_order": "ferrimagnetic"}, "notes_on_the_results": {"notes": ["The free electrons' plasma energy is 3.84 eV (4.1 across c and 3.2 along c). The plasmon is given for light polarised across c, where the crystal conducts best. That polarisation's ε₁ first rises through zero at 0.62 eV, but with an ε₂ of 40 that is too damped to count as a plasmon. The lowest zero that is sharp, or has little loss, is the plasmon at 12.32 eV.", "Up to 8 eV, the mean ε₂ of the transitions between bands has a local peak of 29 at 0.8 eV. For light polarised across c, the ε₂ of the transitions between bands is already over 1 at 0.3 eV, the lowest energy that is looked at, so no onset is given. A clear window, in which it stays under 1 just above the plasmon, is looked for only where the plasmon lies under 5 eV.", "The absorption of a small sphere of it in water has no strong, clear peak between 0.5 and 5 eV, but rises to 81 μm² per μm³ by 5 eV. The sphere's plasmon needs ε₁ near −3.5 and a small ε₂.", "From 2.76 eV to 3.01 eV, ε₁ is negative for one polarisation and positive for another, and that is the widest of several such stretches. But to count as hyperbolic it has to be larger in size than ε₂ in both, and no such range is 0.05 eV wide. Within that stretch it comes nearest at 2.88 eV, where ε is −6.9 + 24i across c and 3.6 + 20i along c."]}, "run_times": {"this_property": ["r²SCAN single point with independent-particle optics (4 atoms, 4,500 k-points, 2,250-point k-mesh for the optics, 71 bands, k·p interpolation between the k-points, spin-polarised): 59 s on 16 vCPUs (AMD EPYC)."]}}